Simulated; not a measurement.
{"formula": "Cs2KPa2O7", "space_group": "I4/mmm", "property": "Bader charges", "method": {"name": "r²SCAN, with Bader's analysis of the density", "program": "our DFT code", "known_error": "In our tests on over 100 crystals, our DFT code's and VASP's mean charges of an element differed by 0.01 e in the median, and by about 0.3 e at most, in perchlorates, where our DFT code's match a calculation with all the electrons."}, "notes": ["Sites are numbered by element in the order of the structure's list, and are given only where an element's atoms differ by 0.05 e or more.", "A Bader charge is not an oxidation state: in a salt it's usually smaller, and in an alloy it also counts how the atoms share the space.", "Our own script averages the atoms' charges, and gives any maximum of the density on a bond between two like atoms of a non-metal or metalloid to those atoms.", "Electrons between the atoms, as in an electride, count as an atom's unless the density has a maximum there.", "The values leave out spin–orbit coupling.", "The remaining notes are on the crystal's structure and ground state.", "Few compounds of Pa have been made, so a missing competing phase is likelier than usual.", "Without a U, r²SCAN can turn an insulating oxide or halide with moments into a metal.", "r²SCAN can give a metal moments that are too large, or that the real one lacks, and can choose the wrong order."], "caution": "The crystal's structure or ground state is in some doubt; see the notes after the results.", "values": {"mean_charges_e": {"Cs": 0.85, "K": 0.86, "Pa": 2.94, "O": -1.21}, "charges_of_unlike_sites_e": {"O1": -1.18, "O2": -1.17, "O3": -1.23}, "mean_basin_volumes_Å3": {"Cs": 34.2, "K": 18.9, "Pa": 15.5, "O": 16.0}}, "structure": {"cell": {"a": 4.404, "c": 23.776}, "sites": [["Cs", "4e", 0, 0, 0.1919], ["K", "2a", 0, 0, 0], ["Pa", "4e", 0, 0, 0.4089], ["O", "2b", 0, 0, 0.5], ["O", "4e", 0, 0, 0.324], ["O", "8g", 0, 0.5, 0.0888]], "relaxed_in": "r²SCAN", "starting_structure": "a calculated one from the Alexandria database"}, "ground_state": {"method": "r²SCAN", "program": "our DFT code", "energy_above_hull_meV_per_atom": 34, "magnetic_order": "ferromagnetic", "kind_of_order_is_decided_in_this_method": false}, "notes_on_the_results": {"notes": ["The remaining notes are on the crystal's structure and ground state.", "The magnetic order is undecided, since no order with opposed spins was tried.", "The ground state's Fermi level lies about 0.5 eV below a gap of about 3.2 eV, with 1 hole between them for every 12 atoms.", "The moments vanish in a run with spin–orbit coupling, so the magnetic order that is given may exist only without it."]}, "run_times": {"this_property": ["Our DFT code, r²SCAN single point with Bader charges (12 atoms, 512 k-points, spin-polarised): 62 s on 16 vCPUs (Intel Xeon)."]}}